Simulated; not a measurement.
{"formula": "AgPdSbO4", "space_group": "Imma", "property": "orbital make-up of the electronic states", "method": {"name": "r²SCAN, with Löwdin's projections of the states", "program": "our DFT code", "known_error": "In our tests on 61 crystals, our DFT code and VASP agreed within 0.05 eV on a centre and 1 point on a share nine times in ten, but another choice of orbitals often changes a share by 10 to 60% of itself, and typically moves a centre by 0.1 eV, or by 0.3 for an early metal's d and 0.7 for a metal's p."}, "notes": ["Our DFT code projects the states on free atoms' orbitals, made orthogonal by Löwdin's method, and our own script averages over energy, so counts and shares are approximate.", "A shell's centre is the mean energy of the middle 80% of its filled states, over all its element's atoms, and its marks are the means around their 10% and 90% points. Its count includes its share of the bonds, so a formally empty shell has one too.", "What a shell has below the lowest energy that is counted, as in the 2s bands of N, O and F, is left out, so its count can be short.", "Energies are from the valence-band top, and states are counted down to −12 eV, or −17 for Sb 5s. A shell may have gaps between its marks, so its centre is a mean and needn't be a level. Weight in a distant band can pull a mark far out, and the centre too.", "The shares of the highest filled and the lowest empty state are means over any states that are degenerate with them. Those within 0.3 eV can differ, since a flatter band nearby can outweigh that state.", "These states are calculated without spin–orbit coupling, which would split Sb 5p.", "The remaining notes are on the crystal's structure and ground state.", "r²SCAN puts Cu's and Ag's filled d levels too high, so such a compound's gap is typically 0.8 to 1.5 eV too narrow, and can close."], "caution": "Some of these results are doubtful; see the notes after them.", "structure": {"cell": {"a": 5.742, "b": 6.08, "c": 10.88}, "sites": [["Ag", "4e", 0, 0.25, 0.6733], ["Pd", "4c", 0.25, 0.25, 0.25], ["Sb", "4a", 0, 0, 0], ["O", "8h", 0, 0.037, 0.1857], ["O", "8i", 0.2264, 0.25, 0.9849]], "relaxed_in": "r²SCAN", "starting_structure": "a calculated one from the Alexandria database"}, "values": {"filled_shells": {"Ag 4d": {"electrons_per_atom": 9.9, "centre_eV": -2.24, "lower_mark_eV": -4.2, "upper_mark_eV": -1.1}, "Pd 4d": {"electrons_per_atom": 8.6, "centre_eV": -2.32, "lower_mark_eV": -6.1, "upper_mark_eV": -0.7}, "Sb 5s": {"electrons_per_atom": 0.8, "centre_eV": -9.81, "lower_mark_eV": -10.7, "upper_mark_eV": -6.5}, "Sb 5p": {"electrons_per_atom": 1.1, "centre_eV": -6.48, "lower_mark_eV": -7.4, "upper_mark_eV": -3.6}, "O 2p": {"electrons_per_atom": 5.0, "centre_eV": -4.64, "lower_mark_eV": -7.4, "upper_mark_eV": -1.7}}, "shares_within_0.3_eV_of_the_valence_band_top_percent": {"Pd 4d": 70, "O 2p": 22, "Ag 4d": 3, "Sb 5p": 1, "the rest": 5}, "shares_within_0.3_eV_of_the_conduction_band_bottom_percent": {"O 2p": 16, "Sb 5s": 16, "Pd 4d": 10, "Ag 4d": 1, "the rest": 56}, "shares_of_the_highest_filled_state_percent": {"Pd 4d": 67, "O 2p": 26, "Ag 4d": 3, "the rest": 4}, "shares_of_the_lowest_empty_state_percent": {"Sb 5s": 15, "Pd 4d": 13, "O 2p": 13, "the rest": 59}}, "ground_state": {"method": "r²SCAN", "program": "our DFT code", "energy_above_hull_meV_per_atom": 100, "magnetic_order": "none"}, "notes_on_the_results": {"notes": ["The rest of the states lies in shells that aren't named, such as most elements' outer s, or in no orbital, as between the atoms. At the conduction-band bottom it is so large that the named shells are a poor description. Most metals' empty p shells aren't projected on, so their neighbours' counts and shares take in part of that weight."]}, "run_times": {"this_property": ["Our DFT code, r²SCAN single point with density of states (14 atoms, 6×6×6 k-mesh, 11×11×11 k-mesh for the density of states): 22 s on 16 vCPUs (AMD EPYC)."]}}